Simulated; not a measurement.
{"formula": "SrO2", "space_group": "P4_2/mnm", "property": "phonon spectrum", "method": {"name": "harmonic phonons by finite displacements in r²SCAN", "program": "Our DFT code for the forces and phonopy 4.13 for the interpolation, with our own scripts for the force constants and sums", "known_error": "In our tests of r²SCAN, 11 of 136 crystals with a measured structure had an imaginary mode, and in 7 crystals whose lowest mode was at 20i to 73i cm⁻¹, VASP's lay within 9 cm⁻¹ of it."}, "notes": ["The force constants are from frozen waves at 18 distinct wavevectors, on a superlattice that is at least 17 Å across.", "The LO–TO splitting is from Born charges and ε∞ found by perturbation theory in our DFT code with r²SCAN.", "The zone's boundary is listed only where a wave doubles the cell.", "The dispersion's lines are in the reciprocal axes of the conventional cell, and run from Γ up to the wave that doubles the primitive cell. A point with * is interpolated, which is least sure for the lowest branches, and can make a real mode imaginary. At ζ = 0 the longitudinal modes have their shift for that direction.", "A negative frequency is an imaginary one.", "The remaining notes are on the crystal's structure and ground state.", "The gap in r²SCAN is typically 20 to 30% too narrow, by our tests."], "caution": "Some of these results are doubtful; see the notes after them.", "structure": {"cell": {"a": 4.335, "c": 4.87}, "sites": [["Sr", "2a", 0, 0, 0], ["O", "4f", 0.381, 0.381, 0]], "relaxed_in": "r²SCAN", "starting_structure": "a calculated one from the Open Quantum Materials Database"}, "values": {"has_imaginary_modes": true, "most_imaginary_frequency_cm-1": -162, "most_imaginary_at": "A", "highest_frequency_cm-1": 997, "optical_frequencies_at_gamma_cm-1": [-122, -121, -121, 69, 140, 140, 159, 273, 309, 327, 327, 331, 331, 992, 993], "frequencies_at_zone_boundary_cm-1": {"A": [-162, -162, -82, -82, 143, 143, 178, 178, 185, 185, 305, 305, 319, 319, 337, 337, 993, 993], "M": [-157, -157, -68, -68, 97, 97, 103, 103, 209, 209, 285, 285, 336, 336, 336, 336, 994, 994], "X": [-140, -140, 59, 59, 105, 105, 111, 111, 205, 205, 286, 286, 331, 331, 361, 361, 997, 997], "R": [-140, -140, 31, 31, 95, 95, 151, 151, 232, 232, 294, 294, 297, 297, 374, 374, 995, 995], "Z": [-123, -123, -80, -80, 97, 97, 100, 100, 190, 190, 298, 298, 328, 328, 372, 372, 992, 992]}, "dispersion_cm-1": {"(ζ, 0, 0)": {"ζ = 0": [-122, -121, 0, 0, 0, 69, 71, 140, 149, 159, 273, 309, 327, 331, 331, 425, 992, 993], "ζ = 1/8*": [-127, -118, 29, 30, 47, 51, 75, 152, 156, 158, 274, 306, 329, 331, 332, 420, 993, 993], "ζ = 1/4": [-136, -118, -36, 59, 73, 73, 93, 147, 165, 186, 276, 300, 331, 332, 334, 406, 994, 995], "ζ = 3/8*": [-142, -131, 26, 72, 86, 94, 106, 132, 187, 205, 280, 293, 331, 332, 344, 384, 996, 996], "ζ = 5/12*": [-142, -135, 41, 69, 95, 99, 107, 125, 195, 207, 282, 290, 331, 332, 349, 376, 996, 996], "ζ = 1/2": [-140, -140, 59, 59, 105, 105, 111, 111, 205, 205, 286, 286, 331, 331, 361, 361, 997, 997]}, "(ζ, ζ, 0)": {"ζ = 0": [-122, -121, 0, 0, 0, 69, 71, 140, 149, 159, 273, 309, 327, 331, 331, 425, 992, 993], "ζ = 1/8*": [-136, -122, -24, 41, 45, 64, 93, 153, 162, 172, 274, 304, 330, 331, 332, 410, 993, 995], "ζ = 1/4": [-153, -138, -62, 58, 74, 75, 124, 136, 188, 216, 279, 295, 332, 332, 334, 371, 993, 997], "ζ = 3/8*": [-158, -153, -66, -40, 92, 96, 114, 121, 205, 216, 283, 288, 334, 334, 336, 345, 994, 995], "ζ = 1/2": [-157, -157, -68, -68, 97, 97, 103, 103, 209, 209, 285, 285, 336, 336, 336, 336, 994, 994]}, "(0, 0, ζ)": {"ζ = 0": [-122, -121, -121, 0, 0, 0, 69, 140, 140, 159, 309, 327, 327, 331, 331, 443, 992, 993], "ζ = 1/8*": [-121, -121, -120, 26, 26, 61, 62, 137, 137, 169, 313, 324, 324, 330, 330, 438, 992, 993], "ζ = 1/4": [-122, -122, -113, 36, 52, 52, 116, 130, 130, 189, 314, 314, 325, 329, 329, 423, 992, 992], "ζ = 3/8*": [-123, -123, -100, -49, 77, 77, 117, 117, 161, 200, 303, 303, 328, 328, 345, 399, 992, 992], "ζ = 1/2": [-123, -123, -80, -80, 97, 97, 100, 100, 190, 190, 298, 298, 328, 328, 372, 372, 992, 992]}}, "density_of_states": {"bin_width_cm-1": 50, "percent_of_modes": [2, 6, 13, 10, 5, 8, 18, 6, 1, 0, 0, 0, 0, 0, 0, 0, 0, 0, 0, 11], "percent_imaginary": 19.1}, "mean_frequency_cm-1": null, "zero_point_energy_meV_per_atom": null, "vibrational_entropy_J_per_K_mol_atoms": null, "isochoric_heat_capacity_J_per_K_mol_atoms": null}, "measured": ["Measured on SrO2 (I4/mmm): highest zone-centre phonon 865 cm⁻¹ (powder, Raman)."], "ground_state": {"method": "r²SCAN", "program": "our DFT code", "energy_above_hull_meV_per_atom": 84, "magnetic_order": "none"}, "repeats": [{"of": "harmonic phonons", "report": ["Where the record gives no value, any figure that this repeat has for it isn't a value either.", "VASP repeated the harmonic phonons with r²SCAN, on our DFT code's structure, at all its wavevectors. The Born charges and ε∞ are our DFT code's.", "Stability of the harmonic phonons in r²SCAN: there are imaginary modes at 18 of the 18 wavevectors that were calculated. The lowest mode is 172i cm⁻¹ at A. It has 100% of its kinetic energy on O, and moves the atoms mostly perpendicular to c. O moves furthest. So the crystal would distort at 0 K, unless zero-point motion prevents it. Heat can make such a structure stable, which harmonic phonons can't show.", "At Γ the optical modes are at 135i, 122i (×2), 38, 140 (×2), 159, 272, 308, 326 (×2), 327 (×2), 1002 and 1002 cm⁻¹. That is without the field of a longitudinal wave, which raises no mode above the highest. The whole spectrum's top is 1006 cm⁻¹.", "On the zone's boundary, where a wave doubles the cell, the lowest mode at each point is 172i cm⁻¹ at A, 168i cm⁻¹ at M, 151i cm⁻¹ at R, 151i cm⁻¹ at X and 124i cm⁻¹ at Z.", "The following don't count as values, since they need every mode to be real. With every imaginary mode, which is 19.2% of all, taken as a real one of the same size, the sums over the zone give a mean frequency of 291 cm⁻¹, a zero-point energy of 54.1 meV per atom, and at 298 K an entropy of 27.9 and a heat capacity of 20.7 J/(K·mol of atoms). The lowest gap in the spectrum runs from 232 to 272 cm⁻¹.", "For this check both codes moved the atoms by about 0.025 Å, and not the first run's 0.003, so our test by energy that the electrons kept their state is looser. VASP's energy at rest isn't tested, since the codes' energies can't be compared.", "VASP repeated the forces on our DFT code's structure. VASP finds a mode of 172i cm⁻¹ at A, so it gives no value that needs every mode to be real."], "run_times": {"this_calculation": ["Our DFT code, r²SCAN single point, 58 runs: from 8 s (6 atoms, 128 k-points) to 99 s (24 atoms, 32 k-points) on 4 vCPUs (Intel Xeon), summing to 39 min.", "phonopy, phonon spectrum and thermal properties from given force constants (6 atoms): 2 s on 4 vCPUs (AMD EPYC)."]}}], "notes_on_the_results": {"notes": ["There are imaginary modes at 18 of the 18 wavevectors that were calculated. The lowest calculated mode is 162i cm⁻¹ at A. It has 100% of its kinetic energy on O, and moves the atoms mostly perpendicular to c. O moves furthest. So the crystal would distort at 0 K, unless zero-point motion prevents it. Heat can make such a structure stable, which harmonic phonons can't show.", "The optical frequencies at Γ are without the shift of the longitudinal modes, which takes none above the highest.", "The sums over the modes don't count as values, since they need every mode to be real. With every imaginary mode, which is 19.1% of all, taken as a real one of the same size, the sums over the zone give a mean frequency of 289 cm⁻¹, a zero-point energy of 53.8 meV per atom, and at 298 K an entropy of 28.1 and a heat capacity of 20.7 J/(K·mol of atoms). The lowest gap in the spectrum runs from 232 to 273 cm⁻¹.", "The remaining notes are on the crystal's structure and ground state.", "The crystal lies 84 meV per atom above another structure of this formula, one from OQMD in space group C2/c.", "Another structure of this formula, a measured one (COD 1010114) in space group I4/mmm, lies 74 meV per atom below the crystal."]}, "run_times": {"this_property": ["Our DFT code, r²SCAN single point, 59 runs: from 7 s (6 atoms, 128 k-points) to 58 s (24 atoms, 32 k-points) on 4 vCPUs (Intel Xeon), summing to 33 min.", "Our DFT code, r²SCAN DFPT permittivity and Born charges with their ground state (6 atoms, 96 k-points, further k-points of its own for the field's response): 16 s on 4 vCPUs (Intel Xeon).", "phonopy, phonon spectrum and thermal properties from given force constants (6 atoms): 3 s on 4 vCPUs (AMD EPYC).", "phonopy, phonon density of states from given force constants (6 atoms): 3 s on 4 vCPUs (AMD EPYC).", "phonopy, phonon dispersion from given force constants (6 atoms): 2 s on 4 vCPUs (AMD EPYC).", "Together these used 2.2 vCPU-hours."]}}